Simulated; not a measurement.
{"material": "amorphous Si₇₂Ca₂₈ oxynitride with 17% N", "nominal_atomic_percent": {"Ca": 10.83, "N": 10.42, "O": 50.89, "Si": 27.85}, "how_its_cells_were_made": "The learned potential PET-MAD-S 1.6 cooled 6 melts of about 97 atoms (starting temperature 3900 to 4300 K) at 86 to 94 K/ps, with its pressure corrected to DFT's, to 45% of their starting temperature, and then to 300 K in a few ps. VASP, in r²SCAN+rVV10 without spin, then relaxed each glass's atoms and volume at 0 K. Springs kept the hot anions from pairing. So fast a quench leaves more disorder than a real glass has, and the composition may really crystallise or unmix.", "cell": "Number 3 of 6. One cell's values scatter about the glass's.", "atoms_in_the_cell": {"Ca": 11, "N": 10, "O": 50, "Si": 27}, "structure": {"method": "A learned potential's quench, last relaxed in r²SCAN+rVV10 by our DFT code.", "cubic_cell_side_angstrom": 10.916, "positions_angstrom": {"Ca": [[10.45, 5.36, 10.73], [1.21, 8.23, 7.46], [10.6, 8.8, 2.4], [2.74, 8.08, 4.19], [4.63, 1.74, 8.88], [6.48, 7.89, 4.65], [8.85, 9.05, 9.99], [9.38, 5.92, 7.81], [4.38, 9.49, 10.07], [4.43, 4.29, 3.65], [1.79, 4.92, 5.91]], "N": [[4.61, 9.69, 4.96], [6.33, 8.02, 9.51], [10.12, 6.85, 3.54], [8.22, 1.85, 5.05], [3.66, 0.94, 6.87], [3.18, 4.65, 1.61], [1.54, 10.13, 3.01], [2.59, 10.7, 0.27], [3.15, 6.57, 7.48], [6.09, 4.37, 1.81]], "O": [[10.8, 10.62, 10.25], [0.89, 8.61, 0.18], [9.28, 4.26, 4.21], [9.49, 10.54, 6.08], [0.5, 4.16, 1.76], [5.84, 1.04, 3.79], [0.71, 8.39, 5.2], [6.32, 2.77, 8.05], [7.93, 4.28, 6.49], [10.48, 1.62, 8.6], [8.65, 9.22, 1.38], [1.65, 1.12, 5.08], [1.21, 6.48, 1.3], [3.15, 7.28, 10.3], [10.39, 0.81, 3.81], [0.98, 6.53, 9.11], [1.62, 2.77, 7.29], [4.11, 10.78, 2.38], [7.43, 6.1, 3.52], [6.41, 5.14, 10.08], [3.12, 3.26, 5.26], [8.34, 10.29, 3.78], [1.4, 1.84, 2.48], [7.13, 2.68, 10.84], [5.94, 3.11, 5.39], [3.03, 8.42, 1.74], [6.22, 0.49, 6.26], [10.27, 3.07, 6.31], [8.96, 7.94, 5.7], [8.79, 5.27, 1.72], [5.87, 0.34, 10.21], [6.25, 9.45, 2.81], [8.52, 0.63, 10.1], [1.94, 5.68, 3.76], [8.61, 6.63, 9.9], [10.46, 2.11, 0.4], [10.82, 6.15, 6.2], [7.35, 0.58, 1.52], [10.56, 4.2, 8.69], [2.07, 9.64, 8.85], [4.63, 3.21, 10.71], [2.01, 2.79, 0.03], [9.97, 8.67, 8.01], [5.88, 7.45, 6.83], [4.42, 6.46, 5.0], [2.94, 4.79, 9.66], [5.36, 5.01, 7.05], [6.84, 6.92, 0.99], [5.0, 9.69, 7.77], [7.56, 9.32, 7.42]], "Si": [[0.88, 2.64, 1.2], [9.05, 9.16, 6.81], [9.08, 5.61, 3.32], [8.91, 3.36, 5.49], [2.72, 10.16, 1.83], [1.09, 0.71, 3.64], [3.19, 3.94, 0.12], [7.13, 5.63, 1.93], [10.45, 7.28, 5.11], [4.6, 6.37, 6.62], [2.56, 6.24, 9.06], [6.53, 1.6, 5.14], [0.06, 2.94, 7.79], [7.12, 1.06, 10.89], [6.08, 3.88, 0.22], [7.67, 10.11, 2.27], [10.07, 1.13, 10.07], [2.61, 1.98, 6.1], [6.36, 3.78, 6.87], [1.42, 10.01, 10.25], [9.14, 0.44, 4.72], [2.13, 7.63, 0.61], [7.0, 6.67, 10.28], [6.21, 8.58, 7.96], [1.75, 5.2, 2.25], [4.72, 10.67, 6.39], [5.14, 10.49, 3.57]]}}, "density": {"method": "The volume that VASP's r²SCAN+rVV10 gave after the learned potential's quench.", "known_error": "It was 4% from the measured density (root mean square) in 45 oxide glasses and dense films.", "g_per_cm3": 2.73}, "thermal_conductivity": {"method": "Calculated by the harmonic theory of Allen and Feldman, in r²SCAN+rVV10 without spin, by our plane-wave PAW DFT code. That relaxed the cell's atoms again at its volume, to 0.003 eV/Å, and found its force constants by perturbation theory, at 500 eV and Γ. They were interpolated to 4×4×4 wavevectors, with the long-ranged forces of the Born charges. A mode's diffusivity sums its couplings to the others by the heat flux, and we gave that sum's delta function a Gaussian's standard deviation of 1.4 meV, which is four spacings of the lower half of the modes. The modes have Bose–Einstein statistics, and the structure is frozen at every temperature. Anharmonicity, the long free paths of sound waves, any electrons' heat and a film's interfaces are left out.", "known_error": "It usually reads low, and it failed its check on films. For about 55 bulk oxide glasses at room temperature, it gave a median 0.8 of the measured value, and 0.65 to 1.1 for eight in ten. About a quarter of those were measured as diffusivities, which we multiplied by our own heat capacities. For 19 oxide and nitride films the median was 0.8 too, but that range was 0.5 to 1.6, and it predicted the changes between one laboratory's films no better than assuming none. In–Zn and In–Ga–Zn oxides read 0.45 to 0.75, and no oxide of Hf or Zr could be checked. Other temperatures are nearly unchecked, and the cold values can be much lower still, as Si₃N₄'s was at 100 K.", "cautions": ["Some of these results are doubtful; see the notes after them."], "at_300_k_w_per_m_k": 0.977, "along_x_y_and_z_at_300_k_w_per_m_k": [0.982, 0.911, 1.04], "by_temperature_w_per_m_k": {"100 K": 0.505, "150 K": 0.694, "200 K": 0.821, "250 K": 0.91, "300 K": 0.977, "400 K": 1.07, "500 K": 1.12, "600 K": 1.16}, "notes_on_the_results": {"cautions": ["In this cell, some interpolated modes away from Γ are imaginary, and are left out."]}}, "dielectric_response": {"method": "Perturbation theory in r²SCAN+rVV10 by our DFT code, on a shifted 2×2×2 mesh, with the ions' part from the harmonic modes at Γ. One soft mode can dominate that part in a cell.", "known_error": "These weren't themselves checked against measurements. In 356 oxide cells both constants were a median 2% above those of a method in VASP, whose static constant erred by about 25% against measured oxides. That one was 1.6 to 1.8 times too high for five of nine films with much La or Zr, and only 0.4 to 0.6 of the four highest measured constants, those of Nb₂O₅, SrTa₂O₆, LaLuO₃ and a bismuth borate.", "electronic_dielectric_constant": 2.75, "static_dielectric_constant": 10.4, "mean_born_charges_e": {"Ca": 2.37, "N": -2.07, "O": -1.8, "Si": 3.13}}, "run_times": ["r²SCAN+rVV10 relaxation, perturbation theory with a field and Allen–Feldman sums in our DFT code (98 atoms): 413 s on 16 vCPUs (AMD EPYC)."]}